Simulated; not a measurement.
{"formula": "KBaMnBr5", "space_group": "C2/c", "property": "relaxed structure and formation energy", "method": {"name": "r²SCAN+U+rVV10 (U = 1.7 eV on Mn)", "program": "dft", "known_error": "On oxides and halides with a U in our tests, it missed measured formation enthalpies by 0.03 eV per atom and volumes by 2% on average. Its competing phases and elements may have used any of our builds. Put on one zero, their energies agreed within 0.13 meV per atom in nine of ten, but about one magnetic run in fifty ended in another state."}, "notes": ["A learned potential took the relaxation's first steps, and DFT finished it. No distortion of lower symmetry was looked for, except any that an order of spins or orbitals brings, so the crystal may be unstable against one.", "The hull is built from a list of measured and predicted phases of these elements, in the same method. Most of those were relaxed by a learned potential and then loosely by DFT, which in a few left the potential's cell as it was.", "The energies of the metals with a U, and of O₂, F₂ and Cl₂, each have a shift that is fitted to measured formation enthalpies.", "A label such as Br1 counts that element's sites, in the structure's order.", "The formation energy is relative to bcc K, bcc Ba, Mn's fitted energy and solid Br₂.", "Our list of phases has no other structure of this formula, so none was compared.", "In our tests on five chlorides and bromides, the gap in r²SCAN with a U was up to 1.5 eV too narrow.", "r²SCAN+U+rVV10 can choose the wrong magnetic order, or give one to a crystal that really has none."], "caution": "Some of these results are doubtful; see the notes after them.", "values": {"formation_energy_eV_per_atom": -1.822, "energy_above_hull_meV_per_atom": 119, "band_gap_eV": 4.24, "gap_is_direct": true, "least_direct_gap_eV": 4.24, "density_g_per_cm3": 3.37, "volume_Å3_per_atom": 38.84, "magnetic_order": "ferromagnetic", "kind_of_order_is_decided_in_this_method": false, "net_moment_μB_per_formula_unit": 5.0, "dimensions_of_bonding": 3, "is_polar": false, "nearest_neighbours_Å": {"Mn–Br": 2.51, "Ba–Br": 3.09, "K–Br": 3.19}, "neighbours": {"K": "7 Br (5 at 3.19 to 3.36 and 2 at 4.11 Å) [2 more Br at 4.51 Å]", "Ba": "6 Br (2 at 3.09, 2 at 3.21 and 2 at 3.28 Å) [BaBr₆ octahedron, angles 82 to 98°]", "Mn": "4 Br (2 at 2.51 and 2 at 2.53 Å) [MnBr₄ tetrahedron, angles 106 to 114°]", "Br1": "2 Ba at 3.09 Å and 1 K at 3.19 Å", "Br2": "1 Mn at 2.51 Å, 1 Ba at 3.21 Å and 1 K at 3.29 Å", "Br3": "1 Mn at 2.53 Å, 1 Ba at 3.28 Å and 2 K at 3.36 and 4.11 Å"}, "lowest_mixture_of_other_formulas": [{"formula": "KMnBr3", "space_group": "Pnma", "share_of_atoms": 0.625, "formation_energy_eV_per_atom": -1.572, "structure_is_from": "the Materials Project"}, {"formula": "BaBr2", "space_group": "Pnma", "share_of_atoms": 0.375, "formation_energy_eV_per_atom": -2.556, "structure_is_from": "the Materials Project"}], "energy_above_that_mixture_meV_per_atom": 119}, "structure": {"cell": {"a": 9.589, "b": 13.122, "c": 10.532, "beta": 110.32}, "sites": [["K", "4e", 0, 0.3657, 0.25], ["Ba", "4a", 0, 0, 0], ["Mn", "4e", 0, 0.6825, 0.25], ["Br", "4e", 0, 0.123, 0.25], ["Br", "8f", 0.1499, 0.2051, 0.6534], ["Br", "8f", 0.155, 0.4309, 0.9415]], "relaxed_in": "r²SCAN+U+rVV10 (U = 1.7 eV on Mn)", "before_relaxation": {"source": "a calculated one from the Alexandria database", "space_group": "C2/c", "cell": {"a": 9.905, "b": 13.188, "c": 11.212, "beta": 111.98}, "sites": [["K", "4e", 0, 0.3552, 0.25], ["Ba", "4a", 0, 0, 0], ["Mn", "4e", 0, 0.6802, 0.25], ["Br", "4e", 0, 0.1104, 0.25], ["Br", "8f", 0.1383, 0.2092, 0.6531], ["Br", "8f", 0.1547, 0.4363, 0.9262]]}}, "notes_on_the_results": {"notes": ["The lowest orders that were compared lie within 1 meV per magnetic atom of each other, so in this method the crystal would order only below about 10 K, if at all, unless other pairs of spins couple more strongly.", "Through its 6 Br, Ba shares corners with 2 Ba (Ba–Br–Ba 117°) and 4 Mn. Through its 4 Br, Mn shares corners with 4 Ba. That count leaves out K.", "The magnetic order is undecided, since the lowest states are too close to rank with confidence.", "The gap depends on the order: in r²SCAN+U+rVV10 and on the same k-points, another state, with opposed spins and no net moment, has a gap that is 0.22 eV wider.", "Occupations of the d shells' natural orbitals, out of 1 for each spin, with U = 1.7 eV on Mn: Mn, majority 1.00 × 5 and minority 0.08, 0.07 × 2, 0.04, 0.03.", "The band gap is direct, at Γ. Both edges of the gap belong to the majority spin."]}, "run_times": {"relaxation_and_ground_state": ["The learned potential PET-OMat, first guess at the structure, which DFT may not use (16 atoms): 11 s on 4 vCPUs (AMD EPYC).", "r²SCAN+U+rVV10 single point, 9 runs (spin-polarised): from 10 s to 19 s (both of those: 32 atoms, 8 k-points, light settings) on 16 vCPUs, summing to 2.3 min.", "r²SCAN+U+rVV10 single point, 4 runs (16 atoms, spin-polarised, light settings): from 22 s to 30 s (both of those: 12 k-points) on 4 vCPUs (Intel Xeon), summing to 1.7 min.", "r²SCAN+U+rVV10 relaxation, 3 runs (16 atoms, spin-polarised): from 22 s (18 k-points, 7 steps) to 32 s (63 k-points, 2 steps) on 16 vCPUs (Intel Xeon), summing to 82 s.", "r²SCAN+U+rVV10 single point with band energies, 2 runs (16 atoms, 63 k-points, spin-polarised): 18 s (bands at 5 k-points) and 51 s (bands at 52 k-points) on 16 vCPUs (Intel Xeon).", "Together these used 84 vCPU-minutes."]}}